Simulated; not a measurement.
{"formula": "Cu2PdTe4", "space_group": "Imma", "property": "optical response and colour of a metal", "method": {"name": "r²SCAN", "program": "dft", "known_error": "In our tests on 21 metals, its reflectance near 633 nm missed the measured one by 4 percentage points in the median, but by 19 to 28 in copper, TiN and AuAl₂, and in an earlier test by 38 in VN."}, "notes": ["The spectrum is that of independent particles, without local fields or spin–orbit coupling. The free electrons' damping isn't calculated, but taken as 0.1 eV. The transitions between bands are smeared by 0.1 eV, and their lifetimes, which would smooth peaks and dips, are left out.", "A reflectance is a flat surface's at normal incidence, and the colour is that of its mirror reflection in daylight. They and ε are means over polarisations. The film is free-standing and has that mean ε, and the sunlight is AM1.5G. The sphere is far smaller than the wavelength, and a value for a range is a mean over photon energy. The dip is the lowest clear local minimum from 390 to 750 nm, and its place is only rough.", "r²SCAN puts the filled d bands of Cu too high, so any transitions from them begin too low, in a true metal by some tenths of an eV.", "The lowest plasmon is taken as the first energy at which ε₁ rises through zero with an ε₂ under 2, or under 5 if that zero is sharp. The strongest peak of energy loss can lie far higher. Over 8 eV ε₁ often grazes zero, so the plasmon can be many eV wide, and another zero could have counted. Its energy hasn't been tested against measurement."], "values": {"unscreened_plasma_energy_of_free_electrons_eV": 3.82, "least_unscreened_plasma_energy_over_polarisations_eV": 3.74, "polarisation_of_plasmon_and_onset": "none, as they are those of the mean ε", "lowest_plasmon_eV": 16.59, "interband_onset_eV": null, "reflectance_percent": {"450 nm": 56, "550 nm": 62, "633 nm": 58, "650 nm": 59}, "permittivity_at_633_nm": {"ε1": -5.8, "ε2": 14}, "dip_in_reflectance": {"wavelength_nm": 620, "reflectance_percent": 58}, "interband_ε2": {"0.5 eV": 82, "0.75 eV": 48, "1 eV": 34, "1.25 eV": 23, "1.5 eV": 19, "2 eV": 14, "3 eV": 4.1, "5 eV": 7.1}, "plasmonic_quality_−ε1/ε2_at_633_nm": 0.42, "colour_CIELAB": {"L*": 82, "a*": -5, "b*": 5, "C*": 7}, "sunlight_absorbed_by_an_opaque_piece_percent": 36, "daylight_through_a_10_nm_film_percent": 33, "width_of_hyperbolic_range_eV": 0.0, "absorption_of_a_small_sphere_in_water_um2_per_um3": {"400 to 700 nm": 35, "700 to 1350 nm": 5.7}, "mean_interband_ε2_from_800_to_2500_nm": 38}, "structure": {"cell": {"a": 7.605, "b": 8.024, "c": 11.192}, "sites": [["Cu", "4c", 0.25, 0.25, 0.25], ["Cu", "4e", 0, 0.25, 0.6357], ["Pd", "4a", 0, 0, 0], ["Te", "8h", 0, 0.0151, 0.2415], ["Te", "8i", 0.2381, 0.25, 0.0088]], "relaxed_in": "r²SCAN", "starting_structure": "a calculated one from the Alexandria database"}, "ground_state": {"method": "r²SCAN", "program": "dft", "energy_above_hull_meV_per_atom": 68, "magnetic_order": "none"}, "notes_on_the_results": {"notes": ["The free electrons' plasma energy is 3.82 eV (3.7 along a, 4.0 along b and 3.8 along c). The mean ε₁ first rises through zero at 3.35 eV, but with an ε₂ of 3.9 that is too damped to count as a plasmon. With such a loss a zero counts only if its width is under a fifth of its energy, and this one's width is 1.66 eV. The lowest zero that is sharp, or has little loss, is the plasmon at 16.59 eV.", "Up to 8 eV, the mean ε₂ of the transitions between bands has a local peak of 7.7 at 5.2 eV. It is already over 1 at 0.3 eV, the lowest energy that is looked at, so no onset is given. A clear window, in which it stays under 1 just above the plasmon, is looked for only where the plasmon lies under 5 eV.", "At 633 nm, depending on the polarisation, it reflects 59% along a, 56% along b and 58% along c, a contrast of 3 points.", "Between 0.5 and 5 eV, a small sphere of it in water absorbs with its most prominent peak at 2.97 eV, where its cross-section for each volume is 71 μm² per μm³ and ε is −3.1 + 3.9i for the polarisation that absorbs most. The sphere's plasmon needs ε₁ near −3.5 and a small ε₂.", "From 5.75 eV to 6.16 eV, ε₁ is negative for one polarisation and positive for another, and that is the widest of several such stretches. But to count as hyperbolic it has to be larger in size than ε₂ in both, and no such range is 0.05 eV wide. Within that stretch it comes nearest at 5.89 eV, where ε is −0.42 + 6.6i along a, 0.42 + 6.6i along b and −0.05 + 6.6i along c."]}, "run_times": {"this_property": ["r²SCAN single point with independent-particle optics (14 atoms, 192 k-points, 96-point k-mesh for the optics, 227 bands, k·p interpolation between the k-points): 5.0 min on 4 vCPUs (Intel Xeon)."]}}